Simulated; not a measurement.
{"formula": "Cu2GeS3", "space_group": "Cmc2_1", "property": "Pockels effect", "method": {"name": "r²SCAN perturbation theory for χ⁽²⁾, the Raman tensors, the Born charges and the vibrations at Γ, in a clamped cell at 0 K and at low optical frequency", "program": "The DFT code, with our own scripts for combining those by Veithen, Gonze and Ghosez's formula", "known_error": "The error of these figures isn't known, since our tests against measurement counted no such run."}, "notes": ["Copper's filled 3d levels lie too high in r²SCAN, which often makes the gap far too narrow, so the electrons' response may be several times too large.", "The remaining notes are on the crystal's structure and ground state.", "r²SCAN puts Cu's and Ag's filled d levels too high, so such a compound's gap is typically 0.6 to 1.1 eV too narrow, and can close."], "values": {"largest_r_pm_per_V": null, "largest_n3r_pm_per_V": null, "largest_n3r_over_the_permittivity_along_the_field_pm_per_V": null}, "structure": {"cell": {"a": 11.091, "b": 6.436, "c": 6.15}, "sites": [["Cu", "8b", 0.1643, 0.1651, 0], ["Ge", "4a", 0, 0.3259, 0.476], ["S", "4a", 0, 0.333, 0.8579], ["S", "8b", 0.1668, 0.1692, 0.3702]], "relaxed_in": "r²SCAN", "starting_structure": "a calculated one from the Open Quantum Materials Database"}, "ground_state": {"method": "r²SCAN", "program": "dft", "energy_above_hull_meV_per_atom": 16, "magnetic_order": "none"}, "notes_on_the_results": {"notes": ["This run failed a check, so its figures are only in these notes, as calculated, and aren't given as values. In r²SCAN the least direct gap is only 0.70 eV, just under our limit of 0.7 eV, below which a response of third order depends strongly on the gap, and may not be converged.", "The electrons' response keeps r²SCAN's own gap, which is about 0.7 eV on its k-mesh, though a mesh can miss the band edges. The cell is clamped, as above its acoustic resonances, so the part that a piezoelectric strain adds is left out.", "r in pm/V, with its electrons' and its ions' parts in brackets, and x, y and z along a, b and c: r₃₃ = −7.02 (−5.41, −1.61), r₄₂ = +2.37 (+1.69, +0.68), r₅₁ = +2.36 (+1.67, +0.69), r₂₃ = +2.11 (+1.93, +0.17), r₁₃ = +1.90 (+1.93, −0.03), and symmetry gives the rest.", "The largest coefficient for any polarisation of the light and direction of the field is 7.02 pm/V, for light polarised along c and a field along c. The clamped permittivity along that field is 14.5.", "Of that coefficient, taken as positive, the electrons give +5.41 pm/V and the ions +1.61. The ions' largest parts come from the vibrations at 250 cm⁻¹ (+2.33 pm/V, with its kinetic energy 70% on S and 20% on Cu), 319 cm⁻¹ (−0.70 pm/V, with 89% on S) and 294 cm⁻¹ (−0.70 pm/V, with 93% on S).", "The electrons' refractive index n at low frequency is 3.120 for light polarised along a, 3.131 along b and 3.349 along c. A field E changes the refractive index n by −n³rE/2.", "The product n³r reaches 264 pm/V, for about the same light and field as r.", "The ratio of n³r to the clamped permittivity along the field reaches 18.2 pm/V, for about the same light and field as r.", "The remaining notes are on the crystal's structure and ground state.", "Another structure of this formula, one from the Materials Project in space group Cc, lies 7 meV per atom below the crystal."]}, "run_times": {"this_property": ["r²SCAN DFPT Raman tensors and χ⁽²⁾ with their ground state (12 atoms, 4×4×4 k-mesh, 10×10×10 k-mesh for the density and further k-points of its own for the field's response): 42 min on 16 vCPUs (Intel Xeon).", "r²SCAN DFPT Γ-point phonons, permittivity and Born charges with their ground state (12 atoms, 180 k-points, 576-point k-mesh for the density and further k-points of its own for the field's response): 2.6 min on 16 vCPUs (AMD EPYC).", "Together these used 12 vCPU-hours."]}}